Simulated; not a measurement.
{"film": "amorphous Ga₂O₃", "defect": "one added H", "series": "Added H atoms in amorphous Ga₂O₃, from site to site", "method": "Plane-wave PAW DFT in our DFT code, at the one k-point (¼, ¼, ¼) and at the film's own fixed lattice. r²SCAN found the structures, with the middle of a smooth cutoff at 330 eV in the searches and then at 540 eV. HSE06, DD-PBE0 and HISS are single points at those structures, at 510 eV. DD-PBE0 has 1/ε∞ = 0.307 of exact exchange, by the film's calculated ε∞, and HISS is a double range-separated hybrid. An even number of electrons was relaxed without spin, and then tested for a lower magnetic state in r²SCAN, but in the hybrids only at saddles with a narrow gap. \"HSE06, relaxed\" is no single point, but has each structure converged again in HSE06. At each charge DFT relaxed starting structures about the site, and for a full shell that stayed there a learned potential proposed more. The lowest form at the site was taken, which needn't be the lowest in the cell. Where hops were searched, it then settled, step by step, into any lower minimum that it reaches with its electrons kept, either over less than 0.2 eV or, if that minimum is no hop away, by a way no higher than its lowest hop. Values are for the settled form unless they say otherwise. H was searched throughout one sphere, of radius 3.5 Å about an O, so its forms lie at different places. At +1 it's a hydroxyl. At −1 it was searched as H⁻ on metal, and separately as a hydroxyl beside two electrons that metals trap within 4.2 Å of the H, and a level takes the lower of those in each method unless it says otherwise. That second search mostly began by drawing two metals together as the O between them made way. It had no learned potential, hops or settling, so how fast its form arises is unknown, and charge 0 wasn't started from it. A hop moves an O or H by over 1.5 Å to another site, or changes what an H is bonded to. It keeps any trapped electrons at every minimum and saddle on its way, and in r²SCAN has a barrier back of at least 0.15 eV. Its barrier is r²SCAN's highest saddle over the start, with no zero-point energy or correction for images. Where it has several, those within 0.1 eV of that one were tested too, and some lower ones, as where its prefactor is large. Its rate adds the waiting time over any of them that lengthens the wait by a quarter or more in some method. An untested one may still be the slowest. A rate is along that one way, and counts no time in any minimum but the start. A hop's end may fall further. A single hop may be undone, so these aren't the activation energies of diffusion. Climbing-image nudged elastic bands (NEBs) ran towards the likeliest neighbouring minima. A saddle was sought at each hump, and any that converged was relaxed down both sides, until saddles, or NEBs with no hump, joined the two ends, or a few rounds had run. The lowest hops found are given, with each sort of end in turn. Rates are from harmonic transition-state theory with quantum modes and no thermal expansion, times Skodje and Truhlar's tunnelling factor for a parabolic barrier. A prefactor is one saddle's rate divided by exp(−barrier/kT), so it includes the zero-point energy, which the barrier leaves out. Every method's rate has r²SCAN's prefactor, in which any other mode within 15 cm⁻¹ of zero counts as 15. The modes are the whole cell's, at the lower cutoff. Structures and charges are r²SCAN's. In, Ga and Zn count as bonded to O within 2.65, 2.35 and 2.5 Å, and to H within 2.45, 2.2 and 2.25. A bond to O is broken or made if it passes that by 0.15 Å on both sides. Coordinates are in Å from the O, the vacant site, the H or the middle of two H.", "film's_making": "The film is modelled by 8 cubic, periodic and stoichiometric cells of 180 atoms, with no surface and no hydrogen of their own. A learned potential cooled each from a melt, at 10 K/ps from 1,900 to 700 K, at no pressure. r²SCAN relaxed the cells to zero pressure, though a cube keeps a shear stress of about 1 GPa, and aged them: it put a vacancy (neutral, and +2) or a proton at each O, or a hydride beside each metal atom, relaxed, undid that and relaxed again, and kept any form that was over 0.04 eV lower with no O–O or metal–metal bond. A wider search can still find lower ones. A sputtered or ALD film isn't made so, and its structure may differ.", "known_errors": "At 34 sites r²SCAN's search was repeated with twice the effort and another seed. Of their 50 lowest barriers, 37 stayed within 0.05 eV. The rest moved by a median of 24%, and three several-fold, mostly as the defect began in another form. At the full cutoff and with opposite finite differences, 12 hops' r²SCAN prefactors moved by 0.08 of a decade (root mean square; 20%), but the harmonic approximation itself wasn't tested. Converged again in cells eight times as large, in r²SCAN at the lower cutoff, 61 barriers moved by 0.10 eV (root mean square; 12% of their mean), and most where the defect rearranges the film widely. Nine more had saddles whose filled level lay over r²SCAN's conduction edge or within 0.3 eV of it, and at least four of those ionised. Even with their electrons kept at the defect, the nine fell by 25% on average (17% in HSE06 at those structures), and two by over 75%. At the same structures, 31 r²SCAN barriers differed in VASP by 0.05 eV (root mean square; 6%). Against the RPA at the same structures, 36 barriers of defects with H were on average 12% lower in r²SCAN, and 7 to 8% in HSE06 and DD-PBE0, while HISS's scattered by 12%. For 24 of bare vacancies, the root mean square difference was 5% in HSE06 and DD-PBE0, 10% in r²SCAN and 14% in HISS. ", "lab_check": "We found no measurement of single hops in a film, or of H⁻'s, so only H⁺'s long-range diffusion was tested. For H⁺ in crystalline In₂O₃, HSE06's diffusivity at 450 °C was 6 times the measured one, within our bar of 30 times, but its activation energy was 44% (0.21 eV) too high, which misses our bar of 25%. In amorphous InGaZnO₄, HSE06's diffusivity (a geometric mean of eight cells) was off from four measured ones by a factor of 12 (from the logarithms' root mean square), within the bar of 30, being about 12 times too low at 100 °C and 19 times too high at 400. Its activation energy was 54% (0.44 eV) over the slope through those four, which misses the bar of 25%, and the other methods' were 46 to 68% over. The search was widened after the first comparison, in which HSE06 had a factor of 14 and 61%. The four are from one study, by way of a later paper's figure, of films rich in H whose ratio we took to be 1:1:1, and don't lie on one line: deuterium's slope up to 200 °C is 0.89 eV, and H's from 300 °C is 1.29. In crystalline ZnO, where we set no bar as measured slopes disagree, HSE06's diffusivity at 300 °C was about 85 times two measured ones, which traps may lower. Models of films' anneals and transistors' drift that were built on like calculations have missed their tests against measurements.", "cell": {"atoms": "Ga72 O108", "side_Å": 12.88, "film's_density_g/cm³": 5.26}, "site": "cell 2, site 148, an O that was chosen at random, apart from its cell's others", "charges": [{"charge": "+1", "start": {"hydrogen_is": "a hydroxyl", "hydrogen": [{"next_O_Å": 2.32, "between_those_O_Å": 2.73, "nearest_O's_metals": "Ga at 1.90 Å (4 O), Ga at 2.15 Å (5 O)", "Bader_charge_e": 0.6}]}, "search": "16 relaxations at neighbouring places, 36 NEBs and 42 saddles, after pooling with another search in this cell", "hops": [{"hop": "the proton moves to another O", "saddles_on_the_way": 1, "H_moves_Å": [1.45], "film's_change": {"furthest_move": "Ga by 0.83 Å", "move_over_0.5_Å": "1 Ga", "bonds_broken": "1 Ga–O", "bonds_made": "1 Ga–O"}, "saddle": {"its_unstable_mode_moves_most": "H", "hydrogen": [{"nearest_O_Å": 1.219, "next_O_Å": 1.23, "between_those_O_Å": 2.37, "nearest_O's_metals": "Ga at 1.88 Å (4 O), Ga at 1.89 Å (5 O)", "Bader_charge_e": 0.62}], "atoms_within_3.5_Å_of_the_moving_H_xyz": "H 0.00 0.00 0.00; O 0.39 -1.15 0.14; O -0.81 0.83 -0.41; Ga -1.12 -1.52 -0.93; Ga 0.44 -1.66 1.96; Ga -0.33 2.30 -1.40; Ga -2.61 0.65 0.39; O -0.24 -0.06 2.81; O -2.55 -1.21 0.22; O 2.50 0.37 -1.75; O -1.61 -0.96 -2.61; O 1.31 2.86 -0.88; O -2.22 1.76 1.79; O 2.14 -0.83 2.62", "imaginary_wavenumber_cm⁻¹": 909}, "end": {"hydrogen_is": "a hydroxyl", "hydrogen": [{"nearest_O_Å": 0.974, "next_O_Å": 2.04, "between_those_O_Å": 2.6, "nearest_O's_metals": "Ga at 1.94 Å (5 O), Ga at 1.96 Å (5 O)", "Bader_charge_e": 0.6}]}, "end_over_the_start_eV": {"r²SCAN": 0.19, "HSE06": 0.18, "DD-PBE0": 0.18, "HISS": 0.23, "HSE06, relaxed": 0.17}, "barrier's_range_across_methods": {"eV": 0.09, "percent_of_their_mean": 19}, "zero-point_change_eV": -0.12, "rates": {"100 °C": {"prefactor_THz": 160.0, "log10_of_the_rate_per_second": {"r²SCAN": 8.0, "HSE06": 8.3, "DD-PBE0": 7.9, "HISS": 7.1, "HSE06, relaxed": 8.3}, "range_in_decades": 1.2, "H's_rate_over_D's": 4.7}, "250 °C": {"prefactor_THz": 45.0, "log10_of_the_rate_per_second": {"r²SCAN": 9.3, "HSE06": 9.4, "DD-PBE0": 9.2, "HISS": 8.6, "HSE06, relaxed": 9.4}, "range_in_decades": 0.9, "H's_rate_over_D's": 3.0}, "400 °C": {"prefactor_THz": 23.0, "log10_of_the_rate_per_second": {"r²SCAN": 10.0, "HSE06": 10.1, "DD-PBE0": 9.9, "HISS": 9.4, "HSE06, relaxed": 10.1}, "range_in_decades": 0.7, "H's_rate_over_D's": 2.4}}}, {"hop": "the proton moves to another O", "saddles_on_the_way": 2, "H_moves_Å": [1.92], "film's_change": {"furthest_move": "Ga by 1.11 Å", "move_over_0.5_Å": "1 Ga and 1 O", "bonds_broken": "3 Ga–O", "bonds_made": "3 Ga–O"}, "saddle": {"its_unstable_mode_moves_most": "H", "hydrogen": [{"nearest_O_Å": 1.147, "next_O_Å": 1.32, "between_those_O_Å": 2.44, "nearest_O's_metals": "Ga at 1.87 Å (5 O), Ga at 2.11 Å (5 O), Ga at 2.13 Å (5 O)", "Bader_charge_e": 0.63}], "atoms_within_3.5_Å_of_the_moving_H_xyz": "H 0.00 0.00 0.00; O -0.72 0.32 0.84; O 0.53 -0.59 -1.06; Ga -1.93 -0.97 0.23; Ga 0.98 0.76 -2.18; Ga -0.43 -0.67 2.68; Ga 0.32 -2.44 -1.33; O -2.18 -0.45 -1.69; O 1.03 -1.62 2.08; O -1.26 -2.64 -0.30; Ga -1.64 2.23 1.06; O -0.40 2.03 -2.17; O 0.09 2.84 1.28; Ga 1.52 1.97 2.14; O 2.58 1.38 -1.59; O -2.03 -1.50 2.18; O -2.65 2.06 -0.46; O 2.89 0.73 1.80; Ga -2.24 1.45 -2.24", "imaginary_wavenumber_cm⁻¹": 617}, "end": {"hydrogen_is": "a hydroxyl", "hydrogen": [{"nearest_O_Å": 0.969, "next_O_Å": 2.24, "between_those_O_Å": 2.69, "nearest_O's_metals": "Ga at 1.90 Å (5 O), Ga at 2.12 Å (5 O), Ga at 2.20 Å (5 O)", "Bader_charge_e": 0.59}]}, "end_over_the_start_eV": {"r²SCAN": 0.51, "HSE06": 0.48, "DD-PBE0": 0.48, "HISS": 0.5, "HSE06, relaxed": 0.48}, "barrier_eV": {"r²SCAN": 0.85, "HSE06": 0.77, "DD-PBE0": 0.75, "HISS": 0.71}, "barrier's_range_across_methods": {"eV": 0.15, "percent_of_their_mean": 19}, "zero-point_change_eV": -0.07, "rates": {"100 °C": {"prefactor_THz": 28.0, "log10_of_the_rate_per_second": {"r²SCAN": 1.9, "HSE06": 3.1, "DD-PBE0": 3.3, "HISS": 3.9, "HSE06, relaxed": 3.2}, "range_in_decades": 2.0, "H's_rate_over_D's": 3.4}, "250 °C": {"prefactor_THz": 13.0, "log10_of_the_rate_per_second": {"r²SCAN": 4.9, "HSE06": 5.7, "DD-PBE0": 5.9, "HISS": 6.3, "HSE06, relaxed": 5.8}, "range_in_decades": 1.4, "H's_rate_over_D's": 2.5}, "400 °C": {"prefactor_THz": 8.7, "log10_of_the_rate_per_second": {"r²SCAN": 6.5, "HSE06": 7.2, "DD-PBE0": 7.3, "HISS": 7.6, "HSE06, relaxed": 7.2}, "range_in_decades": 1.1, "H's_rate_over_D's": 2.1}}}, {"hop": "the proton moves to another O", "saddles_on_the_way": 2, "H_moves_Å": [2.8], "film's_change": {"furthest_move": "Ga by 1.13 Å", "move_over_0.5_Å": "1 Ga", "bonds_broken": "1 Ga–O", "bonds_made": "1 Ga–O"}, "saddle": {"its_unstable_mode_moves_most": "O", "hydrogen": [{"nearest_O_Å": 0.993, "next_O_Å": 1.93, "between_those_O_Å": 2.88, "nearest_O's_metals": "Ga at 1.99 Å (4 O), Ga at 2.08 Å (5 O), Ga at 2.12 Å (5 O)", "Bader_charge_e": 0.61}], "moving_O's_metals": "Ga at 1.80 Å (4 O), Ga at 1.83 Å (5 O)", "atoms_within_3.5_Å_of_the_moving_O_xyz": "O 0.00 0.00 0.00; Ga 0.16 1.69 -0.61; Ga -0.32 -1.80 0.08; H 1.77 -0.20 -0.74; Ga -2.32 -0.05 1.43; O 1.28 -2.17 1.04; O -1.35 -1.76 -1.67; O -0.38 1.30 -2.43; O -1.86 -1.80 1.18; O 1.78 2.24 0.03; O 2.76 -0.29 -0.76; O -2.82 0.45 -0.34; Ga -1.87 0.08 -2.24; O -1.21 2.92 -0.45; O -1.57 1.10 2.61", "imaginary_wavenumber_cm⁻¹": 110}, "end": {"hydrogen_is": "a hydroxyl", "hydrogen": [{"nearest_O_Å": 0.969, "next_O_Å": 2.71, "between_those_O_Å": 3.44, "nearest_O's_metals": "Ga at 2.01 Å (4 O), Ga at 2.10 Å (5 O), Ga at 2.13 Å (5 O)", "Bader_charge_e": 0.59}]}, "end_over_the_start_eV": {"r²SCAN": 0.69, "HSE06": 0.71, "DD-PBE0": 0.72, "HISS": 0.77}, "barrier_eV": {"r²SCAN": 0.89, "HSE06": 0.88, "DD-PBE0": 0.88, "HISS": 0.89, "HSE06, relaxed": 0.88}, "barrier's_range_across_methods": {"eV": 0.01, "percent_of_their_mean": 2}, "zero-point_change_eV": -0.01, "rates": {"100 °C": {"prefactor_THz": 7.0, "log10_of_the_rate_per_second": {"r²SCAN": 0.8, "HSE06": 0.9, "DD-PBE0": 0.9, "HISS": 0.8, "HSE06, relaxed": 1.0}, "range_in_decades": 0.2, "H's_rate_over_D's": 1.1}, "250 °C": {"prefactor_THz": 6.7, "log10_of_the_rate_per_second": {"r²SCAN": 4.2, "HSE06": 4.3, "DD-PBE0": 4.3, "HISS": 4.2, "HSE06, relaxed": 4.4}, "range_in_decades": 0.1, "H's_rate_over_D's": 1.1}, "400 °C": {"prefactor_THz": 6.5, "log10_of_the_rate_per_second": {"r²SCAN": 6.1, "HSE06": 6.2, "DD-PBE0": 6.2, "HISS": 6.1, "HSE06, relaxed": 6.2}, "range_in_decades": 0.1, "H's_rate_over_D's": 1.1}}, "notes": ["At the end, relaxing in HSE06 led to another structure, with a move of 0.6 Å, so that has no value."]}, {"hop": "the proton moves to another O", "saddles_on_the_way": 2, "H_moves_Å": [1.82], "film's_change": {"furthest_move": "Ga by 1.10 Å", "move_over_0.5_Å": "1 Ga and 1 O", "bonds_broken": "2 Ga–O", "bonds_made": "2 Ga–O"}, "saddle": {"its_unstable_mode_moves_most": "H", "hydrogen": [{"nearest_O_Å": 1.214, "next_O_Å": 1.25, "between_those_O_Å": 2.33, "nearest_O's_metals": "Ga at 1.93 Å (5 O), Ga at 2.04 Å (5 O), Ga at 2.09 Å (5 O)", "Bader_charge_e": 0.62}], "atoms_within_3.5_Å_of_the_moving_H_xyz": "H 0.00 0.00 0.00; O -1.03 -0.52 -0.37; O 0.79 0.94 -0.26; Ga -0.55 1.19 -1.47; Ga -0.99 -2.44 -0.55; Ga 2.65 0.50 -0.29; O 0.62 -2.67 0.37; O 2.32 -0.97 -1.48; Ga -2.82 -0.62 0.61; O -2.31 0.47 1.99; O -2.03 2.26 -1.10; O 1.43 0.95 2.77; O -0.39 -1.41 3.01; O -1.16 0.59 -3.13", "imaginary_wavenumber_cm⁻¹": 1115}, "end": {"hydrogen_is": "a hydroxyl", "hydrogen": [{"nearest_O_Å": 0.984, "next_O_Å": 1.91, "between_those_O_Å": 2.81, "nearest_O's_metals": "Ga at 1.85 Å (4 O), Ga at 2.08 Å (5 O)", "Bader_charge_e": 0.61}]}, "end_over_the_start_eV": {"r²SCAN": 0.22, "HSE06": 0.15, "DD-PBE0": 0.13, "HISS": 0.1, "HSE06, relaxed": 0.15}, "barrier_eV": {"HSE06": 0.94, "HISS": 1.02, "HSE06, relaxed": 0.94}, "barrier's_range_across_methods": {"eV": 0.08, "percent_of_their_mean": 9}, "zero-point_change_eV": -0.12, "rates": {"100 °C": {"prefactor_THz": 530.0, "log10_of_the_rate_per_second": {"r²SCAN": 1.6, "HSE06": 2.0, "DD-PBE0": 1.7, "HISS": 0.9, "HSE06, relaxed": 2.0}, "range_in_decades": 1.1, "H's_rate_over_D's": 5.8}, "250 °C": {"prefactor_THz": 120.0, "log10_of_the_rate_per_second": {"r²SCAN": 4.8, "HSE06": 5.0, "DD-PBE0": 4.8, "HISS": 4.2, "HSE06, relaxed": 5.0}, "range_in_decades": 0.8, "H's_rate_over_D's": 3.2}, "400 °C": {"prefactor_THz": 60.0, "log10_of_the_rate_per_second": {"r²SCAN": 6.5, "HSE06": 6.7, "DD-PBE0": 6.5, "HISS": 6.1, "HSE06, relaxed": 6.7}, "range_in_decades": 0.6, "H's_rate_over_D's": 2.5}}}]}, {"charge": "−1", "start": {"hydrogen_is": "H on metal", "hydrogen": [{"nearest_O_Å": 2.288, "its_metals": "Ga at 1.55 Å (5 O)", "Bader_charge_e": -0.38}]}, "search": "60 relaxations at neighbouring places, 28 NEBs and 28 saddles", "ionising": "It can give electrons to the conduction band, as it becomes a hydroxyl. In r²SCAN the lowest such way found has its top 0.97 eV over the start. That is only an upper bound, and has no rate, since the band lies well over its true edge at this k-point.", "hops": [{"hop": "H moves among the metals", "saddles_on_the_way": 2, "at_the_highest": "a rearrangement on the way", "H_moves_Å": [1.59], "film's_change": {"furthest_move": "O by 0.68 Å", "move_over_0.5_Å": "2 O", "bonds_broken": "1 Ga–O"}, "saddle": {"its_unstable_mode_moves_most": "H", "hydrogen": [{"nearest_O_Å": 2.442, "its_metals": "Ga at 1.87 Å (4 O), Ga at 2.06 Å (4 O)", "Bader_charge_e": -0.48}], "atoms_within_3.5_Å_of_the_moving_H_xyz": "H 0.00 0.00 0.00; Ga 1.25 -1.33 -0.40; Ga -1.07 1.61 0.70; O -0.29 -2.40 -0.38; O 2.35 0.33 -0.83; O 0.69 2.40 0.37; O 1.61 0.10 2.12; O -2.61 0.68 0.52; Ga 1.56 2.02 -1.42; O -1.74 1.22 -2.14; O -0.66 1.68 2.49; Ga 1.30 1.91 2.16; Ga 3.13 0.17 0.96; Ga -0.92 -2.95 1.26; O 2.77 -1.77 0.68; Ga -3.16 0.23 -1.16", "imaginary_wavenumber_cm⁻¹": 266}, "end": {"hydrogen_is": "H on metal", "hydrogen": [{"nearest_O_Å": 2.427, "its_metals": "Ga at 1.57 Å (3 O)", "Bader_charge_e": -0.41}]}, "end_over_the_start_eV": {"r²SCAN": 0.27, "HSE06": 0.33, "DD-PBE0": 0.36, "HISS": 0.43, "HSE06, relaxed": 0.33}, "barrier's_range_across_methods": {"eV": 0.32, "percent_of_their_mean": 41}, "zero-point_change_eV": -0.12, "rates": {"100 °C": {"prefactor_THz": 29.0, "log10_of_the_rate_per_second": {"r²SCAN": 4.7, "HSE06": 3.2, "DD-PBE0": 2.5, "HISS": 0.3, "HSE06, relaxed": 3.1}, "range_in_decades": 4.4, "H's_rate_over_D's": 1.8}, "250 °C": {"prefactor_THz": 13.0, "log10_of_the_rate_per_second": {"r²SCAN": 6.8, "HSE06": 5.8, "DD-PBE0": 5.3, "HISS": 3.7, "HSE06, relaxed": 5.8}, "range_in_decades": 3.1, "H's_rate_over_D's": 1.5}, "400 °C": {"prefactor_THz": 8.8, "log10_of_the_rate_per_second": {"r²SCAN": 8.1, "HSE06": 7.3, "DD-PBE0": 6.8, "HISS": 5.7, "HSE06, relaxed": 7.2}, "range_in_decades": 2.4, "H's_rate_over_D's": 1.3}}}, {"hop": "H moves among the metals", "saddles_on_the_way": 2, "H_moves_Å": [2.66], "film's_change": {"furthest_move": "O by 0.90 Å", "move_over_0.5_Å": "3 O", "bonds_broken": "2 Ga–O"}, "saddle": {"its_unstable_mode_moves_most": "H", "hydrogen": [{"nearest_O_Å": 2.149, "its_metals": "Ga at 1.63 Å (4 O), Ga at 1.65 Å (4 O)", "Bader_charge_e": -0.49}], "atoms_within_3.5_Å_of_the_moving_H_xyz": "H 0.00 0.00 0.00; Ga -0.15 0.02 1.62; Ga -0.28 0.86 -1.38; O -0.81 -0.87 -1.79; O -1.28 -1.39 1.28; O 1.88 0.50 1.23; O 1.55 1.38 -1.21; O -0.48 1.82 1.61; Ga -1.86 -1.82 -0.43; Ga 2.75 0.00 -0.58; O -1.55 2.20 -0.91; Ga 1.49 2.37 1.29; Ga -2.06 2.46 0.88; O 0.54 -0.33 3.31", "imaginary_wavenumber_cm⁻¹": 69}, "end": {"hydrogen_is": "H on metal", "hydrogen": [{"nearest_O_Å": 2.238, "its_metals": "Ga at 1.63 Å (4 O), Ga at 1.76 Å (4 O)", "Bader_charge_e": -0.5}]}, "end_over_the_start_eV": {"r²SCAN": 0.52, "HSE06": 0.54, "DD-PBE0": 0.56, "HISS": 0.64, "HSE06, relaxed": 0.54}, "barrier_eV": {"r²SCAN": 0.71, "HSE06": 0.7, "DD-PBE0": 0.69, "HISS": 0.7, "HSE06, relaxed": 0.71}, "barrier's_range_across_methods": {"eV": 0.02, "percent_of_their_mean": 3}, "zero-point_change_eV": 0.03, "rates": {"100 °C": {"prefactor_THz": 0.12, "log10_of_the_rate_per_second": {"r²SCAN": 1.4, "HSE06": 1.6, "DD-PBE0": 1.8, "HISS": 1.6, "HSE06, relaxed": 1.5}, "range_in_decades": 0.3, "H's_rate_over_D's": 0.9}, "250 °C": {"prefactor_THz": 0.15, "log10_of_the_rate_per_second": {"r²SCAN": 4.3, "HSE06": 4.4, "DD-PBE0": 4.5, "HISS": 4.4, "HSE06, relaxed": 4.3}, "range_in_decades": 0.2, "H's_rate_over_D's": 0.9}, "400 °C": {"prefactor_THz": 0.16, "log10_of_the_rate_per_second": {"r²SCAN": 5.9, "HSE06": 6.0, "DD-PBE0": 6.1, "HISS": 6.0, "HSE06, relaxed": 5.9}, "range_in_decades": 0.2, "H's_rate_over_D's": 1.0}}}]}], "note_on_the_runs": "A run of rough relaxations has up to four, with the time of all and the steps of the longest.", "run_times": ["rough r²SCAN relaxations of a search, in our DFT code, 19 runs (181 atoms): 122 to 480 s each on 8 vCPUs (AMD EPYC).", "rough r²SCAN bands, with their saddles and descents, in our DFT code, 64 runs (181 atoms): 81 to 2,261 s each on 8 vCPUs (AMD EPYC, Intel Xeon).", "r²SCAN saddle search and single point, in our DFT code, 9 runs (181 atoms): 159 to 1,344 s each on 8 vCPUs (AMD EPYC, Intel Xeon).", "a rough r²SCAN saddle and its descents, in our DFT code (181 atoms): 790 s on 4 vCPUs (AMD EPYC 9755).", "single points in HSE06, DD-PBE0, HISS, with the search for lower states, in our DFT code, 8 runs (181 atoms): 37 to 55 s each on one H100.", "HSE06 saddle search and single point, in our DFT code, 4 runs (181 atoms): 27 to 31 s each on one H100.", "r²SCAN relaxation and single point, in our DFT code, 6 runs (181 atoms): 158 to 563 s each on 8 vCPUs (AMD EPYC, AMD EPYC 9755, Intel Xeon).", "HSE06 relaxation and single point, in our DFT code, 4 runs (181 atoms): 20 to 30 s each on one H100.", "the whole cell's rough r²SCAN force constants, by finite differences, in our DFT code, 3 runs (181 atoms): 179 to 202 s each on one H200.", "the whole cell's rough r²SCAN force constants, by finite differences, in our DFT code, 5 runs (181 atoms): 177 to 219 s each on one H100.", "single points in HSE06, DD-PBE0, HISS, with the search for lower states, in our DFT code, 4 runs (181 atoms): 37 to 71 s each on one H200.", "HSE06 saddle search and single point, in our DFT code, 2 runs (181 atoms): 25 to 41 s each on one H200.", "HSE06 relaxation and single point, in our DFT code, 2 runs (181 atoms): 28 to 32 s each on one H200.", "rough r²SCAN relaxations of a search, in our DFT code, 2 runs (181 atoms): 311 to 835 s each on 4 vCPUs (AMD EPYC)."]}